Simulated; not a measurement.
{"formula": "InGa3N4", "space_group": "Cm", "property": "point defect", "of": {"defect": "N on In's site"}, "method": {"name": "HSE06 supercell at one k-point, with the atoms held where r²SCAN left them after a search in PBEsol, and corrected for its size", "program": "VASP 6.6.1, with our DFT code for the band gap and the permittivities, and pydefect 0.10.1 for the correction", "known_error": "This sort of defect wasn't checked systematically, but donors' levels deeper than 0.1 eV were 0.3 eV from measured ones on average, and anion vacancies' 0.5 eV."}, "notes": ["Charges from +2 to 0 were calculated, in a supercell of 72 atoms whose images lie 9.8 Å apart. There, at one mean-value k-point, away from Γ, VASP relaxed nine defect structures with PBEsol, and then, with r²SCAN, the best at each charge that the defect held. A relaxation stops, often at its first step in the second functional, once it is predicted to gain under 4 meV more in the first or 8 meV in the second, and that gain is counted. One that runs out of steps may have up to 50 meV left. The size correction (after Kumagai and Oba) uses a static permittivity of 10.6 to 11.5 by axis.", "Only the nearest neighbours are listed, so longer bonds may be left out.", "The remaining notes are on the crystal's structure and ground state.", "The gap in r²SCAN is typically 20 to 30% too narrow, by our tests."], "caution": "Some of these results are doubtful; see the notes after them.", "values": {"host_band_gap_eV": 2.18, "stable_charges": null, "transition_levels": [{"charges": "+2/+1", "above_valence_band_eV": null, "below_conduction_band_eV": null}, {"charges": "+1/0", "above_valence_band_eV": null, "below_conduction_band_eV": null}]}, "structure": {"cell": {"a": 12.063, "b": 3.266, "c": 5.681, "beta": 117.8}, "sites": [["In", "2a", 0, 0, 0], ["Ga", "2a", 0.2459, 0, 0.5812], ["Ga", "2a", 0.4981, 0, 0.5038], ["Ga", "2a", 0.7542, 0, 0.0913], ["N", "2a", 0.1994, 0, 0.1997], ["N", "2a", 0.4265, 0, 0.7427], ["N", "2a", 0.6864, 0, 0.6925], ["N", "2a", 0.9374, 0, 0.2919]], "relaxed_in": "r²SCAN", "starting_structure": "an ordered model of a disordered alloy, made by putting other elements into a structure from the Materials Project or the Crystallography Open Database and relaxing it with the learned potential PET-OMat"}, "ground_state": {"method": "r²SCAN", "program": "our DFT code", "energy_above_hull_meV_per_atom": 55, "magnetic_order": "none"}, "notes_on_the_results": {"notes": ["VASP then ran HSE06 on three of the defect's structures and on the perfect cell, with the atoms held. Those are the states that were stable in r²SCAN or might become so, and the hybrid hasn't tested any other charge. The valence-band top is the perfect cell's highest level, moved by r²SCAN's step from its k-point to the true top, and the gap of 2.2 eV is HSE06's by our DFT code.", "The study in r²SCAN has these doubts. A separate search, for the crystal's doping limits, found this defect lower, with a formation energy at the valence-band top of 3.65 eV at a charge of +3 and 3.92 eV at +2. So which charges are stable isn't settled, nor is any level or energy that this undercuts. The hybrid ran only on its structures, so a level beside a charge of +3, +2 and +1 isn't settled here either.", "As the Fermi level rises through the gap, the defect's charge seems to go from +2 to +1, then 0. (+2/+1) isn't settled, and came out 0.31 eV above the valence-band top and 1.88 eV below the conduction-band bottom. (+1/0) isn't settled, and came out 1.67 eV above the valence-band top and 0.52 eV below the conduction-band bottom. No negative state was found to be stable in the gap.", "Counting from the valence-band top, the study from r²SCAN's energies, in the same gap, has (+2/+1) at 0.27 eV; (+1/0) at 1.74 eV. Not all of that study's levels are settled.", "At a charge of +2, it has 4 N at 1.48 to 1.79 Å, where In had 4 N at 2.09 to 2.13 Å. At a charge of +1, with one unpaired electron and 51% of the atoms' spin on one N, it has 3 N at 1.44 to 1.47 Å, where In had 4 N at 2.09 to 2.13 Å, and lies 0.4 Å off the site. At a charge of 0, it has 3 N at 1.47 to 1.52 Å, where In had 4 N at 2.09 to 2.13 Å, and lies 0.4 Å off the site.", "No run was made at a negative charge, since the search stops where PBEsol shows no level of the defect's own for more electrons, so such a state isn't ruled out."]}, "run_times": {"this_property": ["Our DFT code, r²SCAN single point (8 atoms, 96 k-points): 4 s on 4 vCPUs (AMD EPYC).", "Our DFT code, HSE06 single point with band energies (8 atoms, 225 k-points, bands at 1 k-point): 77 s on 16 vCPUs (AMD EPYC).", "Our DFT code, r²SCAN single point with band energies (8 atoms, 225 k-points, bands at 4 k-points): 9 s on 4 vCPUs (AMD EPYC).", "Our DFT code, r²SCAN DFPT Γ-point phonons, permittivity and Born charges with their ground state (8 atoms, 240 k-points, 1,080-point k-mesh for the density and further k-points of its own for the field's response): 61 s on 16 vCPUs (AMD EPYC).", "pydefect, finite-size charge corrections, 8 runs: 2 to 3 s each on 4 vCPUs, summing to 17 s.", "Its runs, timed or not, include those on the perfect crystal, and the semilocal search for the defect's structures."]}}